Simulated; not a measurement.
{"step": "Ni(iPr-amd)2* → Ni(iPr-amd)* + iPr-amd*", "covered_by": "iPr-amd*, 1 in the cell, or 0.6 a nm²", "abbreviations": {"iPr-amd": "N,N'-diisopropylacetamidinate, C8H17N2"}, "face": "NiSi(111)", "about": "Part of a network of reactions for the thermal atomic layer deposition of NiSi on itself. The slab was cut from the crystal at rev-vdW-DF2's lattice (a = 5.156, b = 3.364, c = 5.600 Å), and is 8.2 Å thick, with its lowest 57% of atoms held and Ni and Si outermost. In rev-vdW-DF2 it had the lowest surface energy, by only 1 to 3%, of 39 endings of 9 low-index faces that aren't polar, each in its smallest cell, at chemical potentials midway between those of the film's equilibria with its two neighbouring solids. In rev-vdW-DF2's tests of this slab with Cl, CO and an adatom, a finer k-mesh than the energies' moved an energy of adsorption by up to 0.01 eV (0.8%), a wider cell (where the site was the same) by 0.009 eV (0.7%), and more held layers by 0.03 eV (2.3%), where the percentages are of those energies' mean size.", "method": "Plane-wave PAW DFT in our DFT code. rev-vdW-DF2 made the structures and vibrations, from starts that learned potentials proposed, and r²SCAN+rVV10, optB88-vdW and RPBE are single points on those structures. optB88-vdW is close kin to rev-vdW-DF2, so their agreement shows little. RPBE has no dispersion, so it binds large fragments too weakly, to the slab and to each other. A star marks what is adsorbed. Energies are electronic, with no zero-point energy unless they say so. PET-MAD ran with D3 dispersion. The slab is Ni56Si64, with its lowest 68 atoms held, in a cell of 1.54 nm² by 27.5 Å, with a dipole correction. Its k-mesh is 2×2 shifted for structures and 3×3 shifted for energies, which are extrapolated from a Gaussian smearing of 0.2 eV. Each energy had a search for lower electronic states. rev-vdW-DF2's also tested for a magnet, and the other methods have spin only where it found one. In a bond or a structure the slab's atoms are marked (s) and the layer's (l), and z is from the slab's highest atom under the layer alone. Atoms count as bonded within 1.22 times the sum of their covalent radii plus 0.1 Å, and hollows of different stacking aren't told apart. Wavenumbers are with the slab held still, so by the reduced mass the stretch of a bond to one of its atoms is too low, by up to about half where that atom is much the lighter. The layer is held still too, so the stretch of a heavy atom's bond to one of its light atoms can be several times too low. The layer's copies are spectators, and whatever the equation names is added to them. Every structure has that same count, which stay whole on the slab but are arranged anew, and its energy is taken against the layer alone, as its own search arranged it, which needn't be the lowest way. What is added can squeeze the spectators into the rest of a small cell, which can cost more than on a wide face at this coverage. Only a metal atom that is added, bare or in a complex, may bond to spectators, and not if one of its ligands is their like. Any other bond to one counts as another species, and so as another step. Whether such a layer would form, or last at a process's temperature, isn't tested here. Each reactant and product is at its lowest found, in a cell of its own with the whole layer. But Ni(iPr-amd)2* was sought by landing the free molecule, so a lower form may lie behind a barrier. A path may pass through such a form, and the values still count from the given one.", "the_layer_alone_in_rev-vdW-DF2": {"copies_by_their_bonds": {"C to 1 Si; N to 1 Si (×2)": 1}}, "search": "The learned potential PET-MAD began 32 scans, tried tops in 176 further arrangements of the spectators, and refined the lowest. DFT tried 3 of its lowest paths, and a lower one may exist. Moves between sites, of the spectators too, are taken to be faster than the step.", "known_errors": ["Against 15 barriers of small molecules on Ru, Rh, Ir and NiAl, derived from measurements (three are those of functionals that match molecular beams, one of them RPBE), the mean absolute error was 0.41 eV (46% of the mean size) in rev-vdW-DF2, 0.50 (55%) in r²SCAN+rVV10, 0.35 (39%) in optB88-vdW and 0.16 (18%) in RPBE. On average rev-vdW-DF2 put the 7 from the gas 0.56 eV (77%) too low, the 5 splittings on the surface 0.29 eV (31%) too low and the 3 recombinations 0.28 eV (22%) too high. In rev-vdW-DF2, 29 differences between them of over 0.2 eV (0.87 on average) were 58% off, and 86% had the right sign. So rev-vdW-DF2 missed our pass mark (0.2 eV and 25%, with differences under 50% off and 85% right in sign). RPBE met it. Trends between faces are barely tested. No measured case had a halogen, a precursor or a large ligand, or was on Mo or a silicide.", "In all 26 whole reactions that were checked against tabulated enthalpies (of metal halides, carbonyls and RuO₄), all four methods put the way from the gaseous precursor to the film too far uphill, by a mean 1.6 to 1.9 eV a molecule (47% to 57% of the mean size). Their spread doesn't show this error, and how it's shared among the steps is unknown.", "That check is of clean faces. Among spectators only two values were checked, water's binding among O on Ru and CO's barrier to burning among O on Rh (with 0.44 of a layer, against the measured 0.5), and the mean absolute error was 0.18 eV (20% of the mean size) in rev-vdW-DF2, 0.33 (37%) in r²SCAN+rVV10, 0.18 (21%) in optB88-vdW and 0.27 (30%) in RPBE. These are too few for a pass.", "A lower arrangement may exist. A fragment that is no step's reactant has seldom had such a start.", "Of 161 random states and tops on covered faces, a search twice as long from another seed found one lower by over 0.1 eV for 29 (18%), by 1.12 eV at most, and only a higher one for 25. It found one for 1 of the 2 that had none.", "In 14 random cases with no spin in the narrower cells, VASP's r²SCAN+rVV10 gave the saddles' heights over their two ends within 0.008 eV of this program's on average (1.0% of their mean size), and 0.04 eV at worst."], "outcome": "The top is a saddle that was converged on DFT's forces, with a negative curvature along its mode. DFT relaxations from its two sides gave the structures before and after it. Those could stop at 0.05 eV/Å, so either may be a shelf and no true minimum. It's the highest point of a path of several stages, not all of which DFT followed. The reactants are still whole on both sides of this saddle, so it only changes how they're bound. A further search went on from there towards the products, and its top lies 0.57 eV lower in rev-vdW-DF2.", "top_above_the_reactants_eV": {"covered": {"rev-vdW-DF2": 1.19, "r²SCAN+rVV10": 1.27, "optB88-vdW": 1.09, "RPBE": 1.12, "range": "0.18 eV, 15% of their mean size (0.18 eV without RPBE)"}}, "top_above_the_free_molecule_eV": {"covered": {"rev-vdW-DF2": -1.32, "r²SCAN+rVV10": -1.38, "optB88-vdW": -1.75, "RPBE": 2.83, "range": "4.58 eV, 252% of their mean size (0.43 eV without RPBE)", "signs": "differ, but only by RPBE's"}}, "entrance": "PET-MAD pressed the molecule through the layer onto the slab and lifted it off in several ways, and DFT relaxed only the highest point of the lowest one or two, with the height of its centre held and springs that keep its bonds from stretching far, which can raise it. A point whose layer then moved by over 0.8 Å is passed over, so the easiest way in may be lower. It lay 5.9 Å from the slab, and at -0.27 eV against the free molecule in rev-vdW-DF2. So no clear barrier over the gas was seen, but the potential may hide one further in. The layer moved by up to 0.5 Å in that relaxation, so a point further in may lie higher.", "rates": {"about": "By transition-state theory, at kT/h over the highest in free energy of the top and the two sides, with no tunnelling, diffusion or count of equivalent paths. Where two fragments meet, a constant is per site, and is to be multiplied by both coverages. The adsorbate's atoms vibrate harmonically on a rigid slab, with imaginary modes and those under 50 cm⁻¹ raised to that, which understates the entropy of what is loosely bound. They leave out the layer's own vibrations and the entropy of its arrangements. The products apart have no energy here, so no rise to them is counted.", "°C": [200, 300, 400], "forward": {"rev-vdW-DF2_zero_point_change_to_the_top_eV": -0.01, "rev-vdW-DF2_prefactor_over_the_top_at_300_°C_per_s": "1.4e+13", "log10_rate_constant_per_s": {"rev-vdW-DF2": [0.6, 2.8, 4.4], "r²SCAN+rVV10": [-0.3, 2.1, 3.8], "optB88-vdW": [1.5, 3.6, 5.1], "RPBE": [1.2, 3.4, 4.8], "range": [1.8, 1.5, 1.3], "range_without_RPBE": [1.8, 1.5, 1.3]}}, "from_the_gas": {"about": "Of an ideal gas that is trapped at every collision, and then either leaves or takes this step, on 15 sites a nm². It assumes a free way to where the path begins, which may be a ready hole in the layer, so the real chance may be orders of magnitude lower.", "collisions_per_site_and_s_at_10_Pa": [4400.0, 4000.0, 3700.0], "log10_chance_per_collision_if_the_way_in_is_free": {"rev-vdW-DF2": [0.0, -0.1, -1.0], "r²SCAN+rVV10": [0.0, 0.0, -0.6], "optB88-vdW": [0.0, 0.0, 0.0], "RPBE": [-41.2, -35.8, -32.0], "range": [41.2, 35.8, 32.0], "range_without_RPBE": [0.0, 0.1, 1.0]}}}, "in_rev-vdW-DF2": {"apart": {"Ni(iPr-amd)2*": "Ni to 1 Ni and 2 Si; C to 1 Si; N to 1 Si (×2)"}, "along_the_path": {"before": {"eV_against_the_top_on_the_structures_mesh": -0.05, "parting_Ni1–N45_Å": 2.14, "bonded": "Ni to 2 Si; N to 1 Si (×2)"}, "top": {"eV_against_the_top_on_the_structures_mesh": 0.0, "parting_Ni1–N45_Å": 2.07, "bonded": "Ni to 2 Si; N to 1 Si (×2)"}, "after": {"eV_against_the_top_on_the_structures_mesh": -0.73, "parting_Ni1–N45_Å": 2.1, "bonded": "Ni to 1 Ni and 3 Si; N to 1 Si (×2)"}}, "at_the_top": {"bonds_to_the_slab_Å": {"Ni1–Si(s)": [2.19, 2.34], "N18–Si(s)": [1.87], "N34–Si(s)": [1.83]}, "own_bonds_Å": {"C2–C6": 1.5, "Ni1–N7": 2.02, "C6–N7": 1.31, "N7–C8": 1.48, "C8–C10": 1.53, "C8–C14": 1.54, "C6–N18": 1.38, "N18–C19": 1.49, "C19–C21": 1.53, "C19–C25": 1.54, "C29–C33": 1.49, "C33–N34": 1.43, "N34–C35": 1.5, "C35–C37": 1.53, "C35–C41": 1.53, "Ni1–N45": 2.07, "C33–N45": 1.29, "N45–C46": 1.48, "C46–C48": 1.54, "C46–C52": 1.52}, "bader_charge_e": -1.33, "bader_charges_e": {"Ni1": 0.19, "C2": -0.01, "C6": 0.97, "N7": -1.1, "C8": 0.33, "C10": 0.0, "C14": 0.03, "N18": -1.35, "C19": 0.33, "C21": 0.0, "C25": 0.02, "C29": 0.0, "C33": 0.98, "N34": -1.35, "C35": 0.32, "C37": 0.01, "C41": 0.01, "N45": -1.12, "C46": 0.34, "C48": 0.02, "C52": 0.01}, "work_function_eV": {"the_layer_alone": 4.18, "with_it": 3.11}, "wavenumbers_cm-1": "70i 64 64 73 76 80 100 104 109 121 125 129 137 152 152 163 169 170 174 178 191 197 201 209 216 224 233 242 242 249 255 269 287 301 315 319 329 348 358 369 372 410 419 427 446 449 473 505 513 531 535 580 598 654 701 770 810 818 831 863 871 898 900 901 905 919 927 928 931 940 945 959 983 1005 1015 1015 1021 1084 1101 1105 1108 1111 1114 1120 1124 1131 1146 1149 1151 1194 1268 1274 1291 1302 1303 1320 1333 1334 1338 1339 1340 1343 1345 1346 1354 1359 1361 1363 1367 1399 1409 1414 1416 1417 1423 1424 1428 1429 1431 1433 1436 1439 1444 1444 1450 1451 1453 1460 1460 1523 1602 2850 2872 2883 2885 2924 2928 2929 2935 2938 2938 2943 2950 2957 2968 2990 2993 2996 2996 2997 3002 3002 3004 3006 3007 3011 3013 3018 3022 3025 3029 3037 3039 3044 3051", "to_the_nearest_spectators_Å": ["H20–H(l) 2.03"]}}, "notes": ["Ni(iPr-amd)2* is bound differently on the clean face (Ni to 2 Ni and 3 Si; N to 1 Si (×2)), so the two faces' values are of unlike states.", "The clean face's top is no saddle.", "In RPBE the reactant lies above the free molecule at this structure, so barriers and rates from that state mean little there."], "doubts": ["Some of these results are doubtful; see the notes after them."], "notes_on_the_results": {"doubts": ["Ni(iPr-amd)2*, with the layer, moves an atom of the slab by about 1.32 Å, so it doesn't simply lie on the face as that was cut.", "The top, with the layer, moves an atom of the slab by about 0.95 Å, so it doesn't simply lie on the face as that was cut.", "The clean face's top moves an atom of the slab by 1.01 Å, so it doesn't simply lie on the face as that was cut."]}, "run_times": ["a search for a fragment's layers with the learned potential PET-MAD (228 atoms): 4,192 s on 16 vCPUs (AMD EPYC).", "anneals by molecular dynamics, and relaxations with a learned potential, and not DFT (147 atoms): 59 s on one shared H100.", "relaxations with a learned potential, and not DFT (147 atoms): 2 s on one shared H100.", "rev-vdW-DF2 relaxation of a slab in our DFT code, 6 runs (147 atoms): 259 to 757 s each on 16 vCPUs (AMD EPYC).", "rev-vdW-DF2 single point on a slab in our DFT code, with a search for lower electronic states, 2 runs (147 atoms): 69 to 835 s each on 16 vCPUs (AMD EPYC).", "a search for a fragment's poses with the learned potential PET-MAD (175 atoms): 8,866 s on 16 vCPUs (Intel Xeon).", "a search for a step's saddles with the learned potential PET-MAD, 3 runs (175 to 202 atoms): 4,660 to 10,928 s each on 16 vCPUs (AMD EPYC, Intel Xeon).", "a search for a fragment's poses among spectators with the learned potential PET-MAD (202 atoms): 4,486 s on 16 vCPUs (Intel Xeon).", "rev-vdW-DF2 search for a saddle and its ends in our DFT code, with the learned potential PET-MAD choosing the steps, 2 runs (202 atoms): 2,501 to 2,528 s each on 16 vCPUs (AMD EPYC, Intel Xeon).", "r²SCAN+rVV10 single point on a slab in our DFT code, with a search for lower electronic states (147 atoms): 529 s on 16 vCPUs (AMD EPYC).", "optB88-vdW single point on a slab in our DFT code, with a search for lower electronic states (147 atoms): 155 s on 16 vCPUs (AMD EPYC).", "RPBE single point on a slab in our DFT code, with a search for lower electronic states (147 atoms): 88 s on 16 vCPUs (AMD EPYC).", "rev-vdW-DF2 single point on a slab in our DFT code, with a search for lower electronic states (202 atoms): 319 s on 32 vCPUs (AMD EPYC).", "r²SCAN+rVV10 single point on a slab in our DFT code, with a search for lower electronic states (202 atoms): 167 s on 32 vCPUs (AMD EPYC).", "optB88-vdW single point on a slab in our DFT code, with a search for lower electronic states (202 atoms): 69 s on 32 vCPUs (AMD EPYC).", "RPBE single point on a slab in our DFT code, with a search for lower electronic states (202 atoms): 49 s on 32 vCPUs (AMD EPYC).", "rev-vdW-DF2 force constants of an adsorbate by finite differences in our DFT code, 10 runs (202 atoms): 870 to 4,149 s each on 16 vCPUs (AMD EPYC, Intel Xeon)."]}